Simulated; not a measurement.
{"formula": "Sc3In3ZrSe8", "space_group": "R-3m", "property": "orbital make-up of the electronic states", "method": {"name": "r²SCAN+rVV10, with Löwdin's projections of the states", "program": "our DFT code", "known_error": "In our tests on 61 crystals, our DFT code and VASP agreed within 0.05 eV on a centre and 1 point on a share nine times in ten, but another choice of orbitals often changes a share by 10 to 60% of itself, and typically moves a centre by 0.1 eV, or by 0.3 for an early metal's d and 0.7 for a metal's p."}, "notes": ["Our DFT code projects the states on free atoms' orbitals, made orthogonal by Löwdin's method, and our own script averages over energy, so counts and shares are approximate.", "A shell's centre is the mean energy of the middle 80% of its filled states, over all its element's atoms, and its marks are the means around their 10% and 90% points. Its count includes its share of the bonds, so a formally empty shell has one too.", "Energies are from the Fermi level, and states are counted down to −17 eV. A shell may have gaps between its marks, so its centre is a mean and needn't be a level. Weight in a distant band can pull a mark far out, and the centre too.", "Densities of states are of both spins, and are converged to about 5%, except beside narrow peaks and in dips. Those at the Fermi level are averaged over about 0.1 eV, so beside a steep edge they take in its tail.", "The rest of the states lies in shells that aren't named, such as most elements' outer s, or in no orbital, as between the atoms. Most metals' empty p shells aren't projected on, so their neighbours' counts and shares take in part of that weight.", "The d shell of Sc is wide enough to take in part of the neighbours' states, so its weight in the filled states and at the Fermi level can be too high.", "These states are calculated without spin–orbit coupling, which would split In 5p and Se 4p."], "caution": "The crystal's structure or ground state is in some doubt; see the notes after the results.", "values": {"filled_shells": {"Sc 3d": {"electrons_per_atom": 1.7, "centre_eV": null, "lower_mark_eV": null, "upper_mark_eV": -1.8}, "In 5s": {"electrons_per_atom": 1.8, "centre_eV": -4.03, "lower_mark_eV": -6.6, "upper_mark_eV": -1.4}, "In 5p": {"electrons_per_atom": 1.0, "centre_eV": null, "lower_mark_eV": null, "upper_mark_eV": -3.1}, "Zr 4d": {"electrons_per_atom": 2.6, "centre_eV": null, "lower_mark_eV": null, "upper_mark_eV": -2.1}, "Se 4p": {"electrons_per_atom": 4.7, "centre_eV": -3.67, "lower_mark_eV": -5.5, "upper_mark_eV": -2.1}}, "states_at_the_fermi_level_per_eV_per_atom": 0.021, "mean_states_per_eV_per_atom_in_ranges_from_the_fermi_level": {"−1.5 to 0 eV": 0.1, "−0.3 to 0 eV": 0.011, "0 to 0.3 eV": 0.17, "0 to 1.5 eV": 0.66}, "shares_at_the_fermi_level_percent": {"Sc 3d": 39, "Zr 4d": 37, "Se 4p": 11, "In 5p": 5, "In 5s": 2, "the rest": 6}, "states_at_the_fermi_level_per_eV_per_atom_of_its_element": {"Sc 3d": 0.042, "In 5s": 0.002, "In 5p": 0.005, "Zr 4d": 0.12, "Se 4p": 0.004}}, "structure": {"cell": {"a": 7.719, "c": 22.773}, "sites": [["Sc", "9d", 0.5, 0, 0.5], ["In", "9e", 0.5, 0, 0], ["Zr", "3b", 0, 0, 0.5], ["Se", "6c", 0, 0, 0.2335], ["Se", "18h", 0.1662, 0.8338, 0.568]], "relaxed_in": "r²SCAN+rVV10", "starting_structure": "a calculated one from the Alexandria database"}, "ground_state": {"method": "r²SCAN+rVV10", "program": "our DFT code", "energy_above_hull_meV_per_atom": 26, "magnetic_order": "none"}, "notes_on_the_results": {"notes": ["Part of Sc 3d lies far down, among the s bands, which pull its lower mark down to −9.5 eV, and can pull its centre too, which comes out at −3.61 eV, so neither is given as a value.", "Part of In 5p lies far down, among the s bands, which pull its lower mark down to −13.8 eV, and can pull its centre too, which comes out at −6.16 eV, so neither is given as a value.", "Part of Zr 4d lies far down, among the s bands, which pull its lower mark down to −10.2 eV, and can pull its centre too, which comes out at −4.07 eV, so neither is given as a value.", "Within 1.5 eV of the Fermi level the density of states, per eV and atom and averaged over about 0.1 eV, is highest (1.06) at +0.90 eV. Within 1.5 eV of the Fermi level it is lowest (0.012) at −0.15 eV.", "The remaining notes are on the crystal's structure and ground state.", "The ground state's bands, in r²SCAN+rVV10, touch or overlap only slightly, and that functional can close a real gap."]}, "run_times": {"this_property": ["Our DFT code, r²SCAN+rVV10 single point with density of states (15 atoms, 5×5×5 k-mesh, 10×10×10 k-mesh for the density of states): 39 s on 16 vCPUs (AMD EPYC)."]}}